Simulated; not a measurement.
{"material": "amorphous Be₀.₉Ba₀.₁O₀.₈₆N₀.₁ on monolayer MoSe₂", "family": "amorphous insulators on monolayer channels", "design": {"channel": "MoSe2", "host": "Be", "guest": "Ba", "share": 0.1, "nitrogen": 0.1}, "what": "one cell of amorphous Be₀.₉Ba₀.₁O₀.₈₆N₀.₁", "formula": "Ba7Be66N6O64", "method": "Quenched from the melt with the learned potential PET-MAD, which also gave the vibrations, and relaxed with its cell in r²SCAN (our DFT code). The gap with vibrations is from one snapshot, so its difference from the gap at rest is noisy. A gap is at Γ. It passes over one filled level for every 20 anions, and up to as many empty ones that are spread over fewer than ten atoms. The optical permittivity is from r²SCAN in VASP.", "check_against_measurements": {"summary": "This method failed its check, against 20 barriers for holes by photoemission on MoS₂ and WS₂ of one or more layers. A change of insulator was 1.31 eV off (root mean square), where 0.5 was allowed and predicting no change gives 1.28. The values were 1.0 eV off, and the worst, one each of TiO₂ and ZnO, 2.5 eV. Three changes of channel on silica were 0.95 eV off, against 0.57. Six conduction edges by internal photoemission were from 0.4 eV too low to 1.4 eV too high. These figures are from before hydrogen was tethered to the anions in the melt. The channel's gap, which the barrier for electrons subtracts, is unchecked, as are the density, the permittivity and the bonds.", "properties": {}}, "caveats": ["By our own rule, a cell is partly crystallised if its cations' strongest Bragg peak is over half a perfect crystal's. Glassy ones have 0.15 to 0.4 of it, and some lie between.", "The hybrid's gaps of these glasses can miss those of real films by about 2 eV either way. Silica's is 9.9 eV against a measured 8.9 (Afanas'ev and Stesmans, 2000)."], "quench_ps": 14.4, "partly_crystallised": false, "density_g_cm3": 3.138, "optical_permittivity_zz": 2.945, "gap_ev": {"r2scan": 4.044, "hse06": 4.987, "dielectric_dependent_pbe0": 6.478, "dielectric_dependent_pbe0_with_vibrations": 6.754}, "cations": {"Ba": {"anions_around": 6.429, "median_bond_angstrom": 2.828}, "Be": {"anions_around": 3.606, "median_bond_angstrom": 1.624}}, "largest_force_left_ev_angstrom": 0.05, "structure_from_learned_potential": {"lattice_angstrom": [[11.222, 0.0, 0.0], [0.0, 11.222, 0.0], [0.0, 0.0, 11.222]], "sites_fractional": [["O", 0.5628, 0.0724, 0.9414], ["O", 0.0444, 0.4104, 0.7723], ["Be", 0.2521, 0.0739, 0.3058], ["Be", 0.6257, 0.7785, 0.4491], ["O", 0.3252, 0.9429, 0.2941], ["O", 0.6074, 0.6861, 0.9406], ["Be", 0.9899, 0.5324, 0.6897], ["Be", 0.8556, 0.8137, 0.4177], ["O", 0.4258, 0.8369, 0.8922], ["Be", 0.4049, 0.0854, 0.9726], ["O", 0.3768, 0.8851, 0.6726], ["Be", 0.9901, 0.2117, 0.6223], ["O", 0.8903, 0.8494, 0.17], ["Be", 0.2432, 0.6484, 0.952], ["O", 0.9842, 0.6679, 0.7265], ["Be", 0.6321, 0.5823, 0.0534], ["Be", 0.6886, 0.1377, 0.9553], ["Be", 0.4776, 0.7108, 0.8752], ["Be", 0.8205, 0.1437, 0.3429], ["O", 0.2163, 0.7824, 0.4377], ["O", 0.9247, 0.1966, 0.7442], ["Be", 0.5644, 0.5794, 0.6429], ["Be", 0.9517, 0.3088, 0.8335], ["O", 0.7265, 0.6733, 0.1246], ["O", 0.1734, 0.39, 0.9904], ["O", 0.5014, 0.5735, 0.134], ["Be", 0.7039, 0.1571, 0.1798], ["O", 0.9591, 0.9572, 0.8536], ["Ba", 0.2921, 0.6369, 0.6846], ["O", 0.767, 0.1315, 0.4826], ["Ba", 0.5133, 0.3354, 0.1315], ["O", 0.9104, 0.3124, 0.5263], ["O", 0.3469, 0.0527, 0.8466], ["Be", 0.2821, 0.2143, 0.1647], ["O", 0.8257, 0.5219, 0.4297], ["Be", 0.7876, 0.232, 0.7671], ["O", 0.0139, 0.5401, 0.5357], ["Be", 0.8534, 0.6677, 0.6764], ["O", 0.12, 0.7625, 0.214], ["Be", 0.9319, 0.6252, 0.4574], ["Be", 0.2347, 0.9108, 0.3924], ["Be", 0.5147, 0.9845, 0.4764], ["Be", 0.6491, 0.6562, 0.8005], ["Be", 0.5549, 0.9947, 0.079], ["Be", 0.7339, 0.868, 0.7123], ["O", 0.8456, 0.5091, 0.662], ["O", 0.6388, 0.5183, 0.7466], ["O", 0.568, 0.1138, 0.1583], ["Be", 0.1197, 0.7071, 0.3495], ["Be", 0.2676, 0.1356, 0.7657], ["O", 0.2181, 0.0531, 0.6644], ["Be", 0.7869, 0.2497, 0.5538], ["Be", 0.7455, 0.7946, 0.1977], ["Be", 0.6672, 0.9513, 0.2733], ["Be", 0.2197, 0.7342, 0.123], ["O", 0.7187, 0.2963, 0.6615], ["O", 0.7403, 0.1056, 0.8278], ["Be", 0.5105, 0.5703, 0.4484], ["Be", 0.8754, 0.0364, 0.7783], ["O", 0.7218, 0.8169, 0.3483], ["O", 0.7587, 0.736, 0.7546], ["Be", 0.8775, 0.9876, 0.1738], ["Be", 0.1358, 0.3632, 0.2629], ["Be", 0.1667, 0.3439, 0.696], ["Be", 0.2102, 0.3344, 0.5095], ["Be", 0.2347, 0.4585, 0.1058], ["Be", 0.147, 0.1036, 0.5546], ["O", 0.186, 0.584, 0.3799], ["O", 0.9138, 0.9369, 0.4369], ["O", 0.3959, 0.9757, 0.0686], ["O", 0.9864, 0.2564, 0.9616], ["O", 0.7772, 0.0421, 0.248], ["Be", 0.2927, 0.6714, 0.3935], ["O", 0.1081, 0.3626, 0.3983], ["Be", 0.8927, 0.1855, 0.0378], ["O", 0.1271, 0.2458, 0.5871], ["Be", 0.0174, 0.0415, 0.4242], ["Be", 0.3922, 0.6334, 0.0717], ["N", 0.2679, 0.3664, 0.2078], ["O", 0.5537, 0.8632, 0.524], ["N", 0.2586, 0.2756, 0.7908], ["Be", 0.2641, 0.2874, 0.9296], ["O", 0.9665, 0.1662, 0.3437], ["Ba", 0.4855, 0.3077, 0.7001], ["O", 0.6076, 0.9188, 0.7426], ["O", 0.0294, 0.3257, 0.1789], ["O", 0.4239, 0.6521, 0.3695], ["Be", 0.7496, 0.4317, 0.732], ["O", 0.3409, 0.3163, 0.4602], ["O", 0.954, 0.0896, 0.1187], ["N", 0.1646, 0.0323, 0.4257], ["O", 0.3652, 0.7678, 0.1305], ["O", 0.6221, 0.6444, 0.5005], ["O", 0.7175, 0.24, 0.2988], ["O", 0.8264, 0.9592, 0.6635], ["Be", 0.4754, 0.5695, 0.2687], ["O", 0.4184, 0.0702, 0.5296], ["Be", 0.3786, 0.8939, 0.1835], ["O", 0.5772, 0.0356, 0.363], ["Be", 0.416, 0.187, 0.4441], ["O", 0.2077, 0.7931, 0.9872], ["Be", 0.5149, 0.8377, 0.6615], ["Be", 0.6243, 0.0207, 0.8247], ["Be", 0.6404, 0.7679, 0.054], ["O", 0.9686, 0.7172, 0.358], ["O", 0.545, 0.2548, 0.4678], ["O", 0.9888, 0.0869, 0.5618], ["O", 0.8069, 0.3551, 0.8483], ["Ba", 0.8138, 0.4428, 0.2243], ["O", 0.8424, 0.7147, 0.5341], ["O", 0.3341, 0.2073, 0.0225], ["Be", 0.0641, 0.3234, 0.0473], ["O", 0.2081, 0.4463, 0.5938], ["O", 0.5198, 0.6969, 0.7206], ["Be", 0.7475, 0.3512, 0.9741], ["Be", 0.4886, 0.0949, 0.2678], ["O", 0.2462, 0.5926, 0.0926], ["Ba", 0.9504, 0.7435, 0.9376], ["O", 0.3815, 0.6233, 0.9265], ["Be", 0.643, 0.1752, 0.4082], ["O", 0.169, 0.132, 0.1947], ["Ba", 0.0533, 0.8674, 0.6323], ["Be", 0.0335, 0.1688, 0.2128], ["Be", 0.3495, 0.8429, 0.0048], ["O", 0.6852, 0.456, 0.0307], ["N", 0.7535, 0.2212, 0.0484], ["N", 0.3737, 0.173, 0.2933], ["Be", 0.3259, 0.3044, 0.3214], ["Be", 0.8945, 0.4551, 0.537], ["Be", 0.4852, 0.3827, 0.4526], ["N", 0.634, 0.8846, 0.1345], ["Be", 0.3859, 0.9268, 0.8035], ["Be", 0.1289, 0.463, 0.8727], ["Be", 0.0056, 0.2734, 0.4297], ["O", 0.1564, 0.591, 0.8657], ["Ba", 0.1326, 0.02, 0.9847], ["Be", 0.7517, 0.6131, 0.4962], ["O", 0.4797, 0.492, 0.5638], ["Be", 0.1324, 0.4987, 0.4764], ["Be", 0.9892, 0.7839, 0.2365], ["Be", 0.8557, 0.0222, 0.5405], ["Be", 0.3338, 0.999, 0.6092], ["O", 0.5264, 0.4642, 0.3443]]}, "structure_after_r2scan": {"lattice_angstrom": [[11.348, 0.054, 0.046], [0.054, 11.044, 0.184], [0.046, 0.184, 11.251]], "sites_fractional": [["O", 0.5608, 0.0797, 0.9399], ["O", 0.0414, 0.4149, 0.7678], ["Be", 0.2515, 0.0746, 0.306], ["Be", 0.635, 0.7719, 0.4565], ["O", 0.3209, 0.9413, 0.2952], ["O", 0.6099, 0.6868, 0.9432], ["Be", 0.9904, 0.534, 0.685], ["Be", 0.8547, 0.8168, 0.4189], ["O", 0.4342, 0.8399, 0.8982], ["Be", 0.403, 0.088, 0.9718], ["O", 0.3784, 0.8819, 0.678], ["Be", 0.9907, 0.211, 0.6229], ["O", 0.889, 0.8491, 0.1682], ["Be", 0.2463, 0.6503, 0.9461], ["O", 0.9732, 0.6627, 0.7308], ["Be", 0.6345, 0.5842, 0.0541], ["Be", 0.6886, 0.1376, 0.9573], ["Be", 0.4803, 0.7104, 0.8791], ["Be", 0.8186, 0.1424, 0.3425], ["O", 0.2154, 0.7793, 0.4424], ["O", 0.9258, 0.1951, 0.7458], ["Be", 0.5654, 0.5746, 0.6468], ["Be", 0.951, 0.3108, 0.8314], ["O", 0.7291, 0.6721, 0.1249], ["O", 0.1716, 0.3916, 0.9855], ["O", 0.5029, 0.5768, 0.139], ["Be", 0.7018, 0.158, 0.1798], ["O", 0.9588, 0.9526, 0.8561], ["Ba", 0.3028, 0.6344, 0.6754], ["O", 0.7666, 0.1311, 0.4827], ["Ba", 0.5089, 0.3393, 0.1244], ["O", 0.9101, 0.3114, 0.524], ["O", 0.3478, 0.0548, 0.8462], ["Be", 0.2817, 0.2157, 0.1629], ["O", 0.8319, 0.5263, 0.4239], ["Be", 0.7898, 0.2308, 0.7679], ["O", 0.0134, 0.5415, 0.5359], ["Be", 0.8488, 0.6724, 0.6757], ["O", 0.1209, 0.7696, 0.2107], ["Be", 0.9301, 0.6291, 0.4539], ["Be", 0.2332, 0.9104, 0.396], ["Be", 0.5161, 0.9792, 0.4772], ["Be", 0.647, 0.6535, 0.802], ["Be", 0.5533, 0.9964, 0.0813], ["Be", 0.7307, 0.8719, 0.7118], ["O", 0.8301, 0.5136, 0.6453], ["O", 0.6362, 0.5132, 0.7529], ["O", 0.5677, 0.1153, 0.158], ["Be", 0.1214, 0.7106, 0.3477], ["Be", 0.2658, 0.1371, 0.7643], ["O", 0.2187, 0.0523, 0.6661], ["Be", 0.7871, 0.2487, 0.5524], ["Be", 0.747, 0.7934, 0.1971], ["Be", 0.6688, 0.9487, 0.2753], ["Be", 0.2171, 0.7353, 0.1182], ["O", 0.7205, 0.2942, 0.6603], ["O", 0.7421, 0.1033, 0.8322], ["Be", 0.5152, 0.5666, 0.4541], ["Be", 0.8763, 0.0346, 0.7806], ["O", 0.7234, 0.8162, 0.3495], ["O", 0.754, 0.7366, 0.7543], ["Be", 0.8759, 0.9887, 0.1739], ["Be", 0.1351, 0.3653, 0.26], ["Be", 0.166, 0.3454, 0.6904], ["Be", 0.2092, 0.3335, 0.5062], ["Be", 0.231, 0.4582, 0.0996], ["Be", 0.1464, 0.1038, 0.556], ["O", 0.1871, 0.5845, 0.3731], ["O", 0.914, 0.9393, 0.4389], ["O", 0.3974, 0.9771, 0.0706], ["O", 0.9844, 0.2609, 0.9612], ["O", 0.7767, 0.042, 0.2487], ["Be", 0.2933, 0.6702, 0.3924], ["O", 0.1067, 0.3616, 0.3956], ["Be", 0.8925, 0.1873, 0.0386], ["O", 0.1257, 0.2464, 0.5896], ["Be", 0.0178, 0.0429, 0.4255], ["Be", 0.3917, 0.6334, 0.0747], ["N", 0.2664, 0.3667, 0.2044], ["O", 0.5599, 0.8576, 0.5289], ["N", 0.2559, 0.2795, 0.7883], ["Be", 0.2629, 0.2895, 0.927], ["O", 0.9638, 0.1679, 0.3418], ["Ba", 0.4916, 0.2872, 0.7023], ["O", 0.6064, 0.9254, 0.7426], ["O", 0.0298, 0.3301, 0.1761], ["O", 0.4255, 0.652, 0.3759], ["Be", 0.7456, 0.4301, 0.7277], ["O", 0.3398, 0.3147, 0.4581], ["O", 0.9553, 0.091, 0.1211], ["N", 0.1642, 0.0341, 0.4282], ["O", 0.3611, 0.7665, 0.1331], ["O", 0.6282, 0.6343, 0.5096], ["O", 0.7135, 0.2406, 0.2977], ["O", 0.8274, 0.9605, 0.6665], ["Be", 0.4787, 0.5715, 0.2741], ["O", 0.4173, 0.0634, 0.5273], ["Be", 0.3732, 0.893, 0.1854], ["O", 0.5778, 0.0331, 0.3636], ["Be", 0.415, 0.1833, 0.4419], ["O", 0.2134, 0.7979, 0.9813], ["Be", 0.5172, 0.8373, 0.666], ["Be", 0.6245, 0.0224, 0.8285], ["Be", 0.6414, 0.7699, 0.0551], ["O", 0.9736, 0.7228, 0.3585], ["O", 0.5429, 0.2493, 0.4715], ["O", 0.9893, 0.087, 0.5626], ["O", 0.8075, 0.3569, 0.8444], ["Ba", 0.8104, 0.442, 0.2254], ["O", 0.8422, 0.7176, 0.534], ["O", 0.334, 0.2095, 0.0204], ["Be", 0.0622, 0.3273, 0.0441], ["O", 0.2071, 0.4477, 0.587], ["O", 0.5221, 0.6961, 0.7258], ["Be", 0.7491, 0.3528, 0.9718], ["Be", 0.49, 0.0946, 0.268], ["O", 0.2405, 0.5937, 0.0877], ["Ba", 0.9316, 0.7399, 0.9382], ["O", 0.3858, 0.6216, 0.9314], ["Be", 0.6415, 0.1739, 0.4088], ["O", 0.1697, 0.1331, 0.1948], ["Ba", 0.0535, 0.862, 0.6348], ["Be", 0.0348, 0.1698, 0.2125], ["Be", 0.3525, 0.8455, 0.0062], ["O", 0.6876, 0.4579, 0.0289], ["N", 0.7538, 0.2204, 0.0481], ["N", 0.3754, 0.1733, 0.292], ["Be", 0.325, 0.3053, 0.3192], ["Be", 0.8969, 0.4544, 0.5305], ["Be", 0.4815, 0.3788, 0.4561], ["N", 0.6369, 0.8862, 0.1346], ["Be", 0.3878, 0.927, 0.8063], ["Be", 0.1316, 0.4657, 0.8637], ["Be", 0.0027, 0.2736, 0.4251], ["O", 0.1666, 0.5941, 0.854], ["Ba", 0.1292, 0.021, 0.9839], ["Be", 0.7594, 0.5968, 0.5177], ["O", 0.4788, 0.4864, 0.5712], ["Be", 0.1317, 0.5017, 0.4739], ["Be", 0.9906, 0.7876, 0.2348], ["Be", 0.8573, 0.0229, 0.542], ["Be", 0.3322, 0.9958, 0.6108], ["O", 0.5291, 0.4631, 0.35]]}, "run_times": ["r²SCAN and HSE06 on the channel in our DFT code, 2 runs (3 to 12 atoms): 10 to 58 s each on 16 vCPUs (AMD EPYC).", "melt, quench and vibrations of the glass with PET-MAD, 6 runs (143 atoms): 3,518 to 4,256 s each on 4 vCPUs (AMD EPYC).", "r²SCAN relaxation of the glass in our DFT code, 6 runs (143 atoms): 93 to 557 s each on 16 vCPUs (AMD EPYC, Intel Xeon).", "levels of the glass in our DFT code, once with HSE06 and twice with dielectric-dependent PBE0, 6 runs (143 atoms): 152 to 284 s each on 16 vCPUs (AMD EPYC, Intel Xeon).", "melt and quench of the film with PET-MAD, 16 runs (184 atoms): 2,862 to 7,077 s each on 4 vCPUs (AMD EPYC).", "relaxation of the sheet on the film with PET-MAD and D3, 16 runs (220 atoms): 398 to 995 s each on 4 vCPUs (AMD EPYC, Intel Xeon).", "r²SCAN+rVV10 relaxation of the stack in our DFT code, 16 runs (220 atoms): 69 to 180 s each on 16 vCPUs (AMD EPYC, Intel Xeon)."]}